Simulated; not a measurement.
{"formula": "LiMnPO4", "space_group": "Pnma", "property": "relaxed structure and ground state", "method": {"name": "B3LYP", "program": "dft", "in_general": "The crystal is relaxed with density functional theory in a plane-wave PAW code, using B3LYP, a hybrid functional that was fitted to molecules, with a fifth of exact exchange, with spin. DFT starts from a learned potential's guess (PET-MAD or PET-OMat) where that lies near the starting structure, and from the starting structure too where the guess goes far. A few collinear magnetic orders are tried wherever a moment survives, and the relaxation keeps the starting symmetry unless such an order lowers it. All this is at 0 K, for perfectly ordered crystals, without zero-point energy, spin–orbit coupling, a Hubbard U or long-range dispersion forces. Here r²SCAN relaxes each crystal first and searches its magnetic orders. B3LYP then relaxes it again on a coarser k-mesh, and its energy is corrected to the usual mesh by the change that r²SCAN shows between the two. In HSE06, where we tested it, that leaves an error of about 2 meV per atom in an insulator, and up to 20 in a metal. Where both functionals give a crystal no moments and a gap of over 0.15 eV, and r²SCAN shows that the coarser mesh displaces its structure, that is corrected in the same way."}, "structure": {"cell": {"a": 10.555, "b": 6.133, "c": 4.77}, "sites": [["Li", "4a", 0, 0, 0], ["Mn", "4c", 0.218, 0.25, 0.4735], ["P", "4c", 0.4076, 0.25, 0.9102], ["O", "4c", 0.0433, 0.25, 0.7104], ["O", "4c", 0.4031, 0.25, 0.2295], ["O", "8d", 0.1609, 0.5495, 0.2785]], "relaxed_in": "B3LYP", "starting_structure": "a measured one from the Crystallography Open Database", "before_relaxation": {"space_group": "Pnma", "cell": {"a": 10.46, "b": 6.1, "c": 4.744}, "sites": [["Li", "4a", 0, 0, 0], ["Mn", "4c", 0.2183, 0.25, 0.4719], ["P", "4c", 0.4077, 0.25, 0.9081], ["O", "4c", 0.0439, 0.25, 0.7073], ["O", "4c", 0.4032, 0.25, 0.2336], ["O", "8d", 0.1609, 0.5492, 0.2781]]}}, "values": {"volume_Å3_per_atom": 11.03, "density_g_per_cm3": 3.37, "formation_energy_eV_per_atom": -2.471, "band_gap_eV": 5.48, "least_direct_gap_eV": 5.65, "magnetic_order": "antiferromagnetic", "net_spin_moment_μB_per_formula_unit": 0.0, "largest_atomic_spin_moment_μB": 4.25}, "measured": ["Measured at an unlisted temperature: a = 10.460 Å, b = 6.100 Å and c = 4.744 Å (Geller and Durand, Acta Crystallographica, 1960; COD 9011037). The relaxed volume is 2.0% larger. In the measured cell, the relaxed fractional coordinates put every atom within 0.02 Å of its measured place."], "notes_on_the_results": {"notes": ["Relaxed LiMnPO₄: space group Pnma, 28 atoms in the primitive cell, 11.03 Å³ per atom, 3.37 g/cm³", "Neighbours: Li has 6 O (2 at 2.11, 2 at 2.18 and 2 at 2.25 Å) [LiO₆ octahedron, angles 71 to 109°]. Mn has 6 O at 2.15 to 2.29 Å [MnO₆ octahedron, angles 65 to 118°]. P has 4 O (1 at 1.52, 1 at 1.54 and 2 at 1.56 Å). O1 has 1 P at 1.54 Å, 2 Li at 2.11 Å and 1 Mn at 2.16 Å. O2 has 1 P at 1.52 Å, 2 Li at 2.25 Å and 1 Mn at 2.27 Å. O3 has 1 P at 1.56 Å, 2 Mn at 2.15 and 2.29 Å and 1 Li at 2.18 Å. The shortest Li–Li distance is 3.07 Å, Li–Mn 3.35 Å and Mn–Mn 3.94 Å.", "Formation energy: −2.471 eV per atom, from bcc Li (space group Im-3m), antiferromagnetic δ-Mn (space group Im-3m, not its usual form), black P (space group Cmce; measured enthalpies usually start from red P or else from white P, which lies higher) and O₂ molecules.", "Magnetism: antiferromagnetic, with no net moment. Spins are opposed in all of the Mn–Mn pairs at 3.94 Å and in none at 4.77 Å. The spins form alternating (010) layers, 3.1 Å apart. The moments within atomic spheres, whose radii are about 0.4 of each atom's shortest bond and so grow with it, are Mn ±4.25 μB. r²SCAN searched the magnetic orders from 13 collinear starts, and its best with opposed spins was then relaxed in B3LYP, as were parallel spins. In B3LYP it lies 16.2 meV per Mn below them. In r²SCAN itself, the best order with opposed spins lies 21 meV per Mn below parallel spins.", "r²SCAN had relaxed the crystal to 10.70 Å³ per atom.", "Band gap (B3LYP): 5.48 eV, indirect, from the zone-boundary point k = (0, 0.5, 0) to Γ. The least direct gap is 5.65 eV, at Γ. On this structure r²SCAN's gap is 3.64 eV, and its least direct gap is 3.79 eV. Here k is in the reciprocal axes of the conventional cell."]}, "run_times": {"this_calculation": ["The learned potential PET-OMat, first guess at the structure, which DFT may not use (28 atoms): 9 s on 4 vCPUs (AMD EPYC).", "r²SCAN single point, 12 runs (28 atoms, spin-polarised): from 10 s (18 k-points) to 19 s (24 k-points, light settings) on 4 vCPUs (AMD EPYC), summing to 3.0 min.", "r²SCAN single point, 12 runs (spin-polarised): from 6 s (56 atoms, 12 k-points, light settings) to 29 s (28 atoms, 120 k-points) on 16 vCPUs, summing to 2.8 min.", "r²SCAN relaxation (28 atoms, 36 k-points, spin-polarised, 6 steps): 23 s on 16 vCPUs (Intel Xeon).", "B3LYP single point, 3 runs (28 atoms, spin-polarised): from 23 s (16 k-points) to 91 s (18 k-points) on 16 vCPUs, summing to 2.9 min.", "PBEsol+U single point, 2 runs (28 atoms, 8 k-points, spin-polarised): 9 to 11 s each on 4 vCPUs (AMD EPYC).", "B3LYP single point, 2 runs (28 atoms, 18 k-points, spin-polarised): 2.2 to 2.7 min each on 16 vCPUs (Intel Xeon).", "B3LYP relaxation, 2 runs (28 atoms, 18 k-points, spin-polarised): 1.8 min (6 steps) and 2.9 min (7 steps) on 16 vCPUs (AMD EPYC).", "r²SCAN single point with band energies, 2 runs (28 atoms, 120 k-points, spin-polarised): 16 s (bands at 8 k-points) and 26 s (bands at 68 k-points) on 16 vCPUs (AMD EPYC).", "Together these used 4.6 vCPU-hours."]}}